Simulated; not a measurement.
{"formula": "Ra2HgO2I2", "space_group": "C2/m", "property": "relaxed structure and formation energy", "method": {"name": "r²SCAN+rVV10", "program": "dft", "known_error": "On compounds with a large volume per atom in our tests, it missed measured formation enthalpies by 0.06 eV per atom and volumes by 1.7% on average."}, "notes": ["A learned potential took the relaxation's first steps, and DFT finished it. No distortion of lower symmetry was looked for, except any that an order of spins or orbitals brings, so the crystal may be unstable against one.", "The values with spin–orbit coupling rest on a further run, with no atom moved. All the others leave it out.", "The hull is built from a list of measured and predicted phases of these elements, in the same method. Most of those were relaxed by a learned potential and then loosely by DFT, which in a few left the potential's cell as it was.", "Our list of phases has no other structure of this formula, so none was compared.", "Nearly all the compounds of Ra from which the hull is built are copies of like elements' compounds, so a missing competing phase is likelier than usual.", "Radium has no stable isotope, so this crystal is radioactive.", "The gap in r²SCAN+rVV10 is typically 20 to 30% too narrow, by our tests.", "With spin–orbit coupling a gap in r²SCAN+rVV10 is usually too narrow, so it needn't be nearer the real one than the gap without."], "values": {"formation_energy_eV_per_atom": -1.978, "energy_above_hull_meV_per_atom": 0, "cohesive_energy_eV_per_atom": 3.79, "band_gap_eV": 3.51, "gap_is_direct": false, "least_direct_gap_eV": 3.71, "density_g_per_cm3": 7.29, "volume_Å3_per_atom": 30.52, "magnetic_order": "none", "formation_energy_with_spin_orbit_eV_per_atom": -1.975, "band_gap_with_spin_orbit_eV": 3.31, "least_direct_gap_with_spin_orbit_eV": 3.41, "dimensions_of_bonding": 3, "is_polar": false, "nearest_neighbours_Å": {"Hg–O": 2.01, "Ra–O": 2.68, "Hg–I": 3.59}, "neighbours": {"Ra": "3 O (2 at 2.68 and 1 at 2.71 Å), 5 I (1 at 3.64, 2 at 3.74 and 2 at 3.88 Å) and 3 Hg (2 at 3.90 and 1 at 4.01 Å)", "Hg": "2 O at 2.01 Å (180° apart) and 4 I at 3.59 Å", "O": "1 Hg at 2.01 Å and 3 Ra (2 at 2.68 and 1 at 2.71 Å)", "I": "2 Hg at 3.59 Å and 5 Ra (1 at 3.64, 2 at 3.74 and 2 at 3.88 Å)"}, "lowest_mixture_of_other_formulas": [{"formula": "Ra5I2O12", "space_group": "Pnma", "share_of_atoms": 0.339, "formation_energy_eV_per_atom": -2.065, "structure_is_by_analogy": true}, {"formula": "Ra4OI6", "space_group": "P6_3mc", "share_of_atoms": 0.295, "formation_energy_eV_per_atom": -2.236, "structure_is_by_analogy": true}, {"formula": "Ra2OI2", "space_group": "Ibam", "share_of_atoms": 0.223, "formation_energy_eV_per_atom": -2.395, "structure_is_by_analogy": true}, {"formula": "Hg", "share_of_atoms": 0.143}], "energy_above_that_mixture_meV_per_atom": -84}, "structure": {"cell": {"a": 12.649, "b": 4.51, "c": 8.967, "beta": 123.35}, "sites": [["Ra", "4i", 0.1989, 0, 0.7735], ["Hg", "2a", 0, 0, 0], ["O", "4i", 0.1777, 0, 0.0584], ["I", "4i", 0.4255, 0, 0.6433]], "relaxed_in": "r²SCAN+rVV10", "before_relaxation": {"source": "a guess, made by putting other elements into another crystal's structure, with its cell estimated from like compounds, by learned potentials and a fit to DFT's volumes", "space_group": "C2/m", "cell": {"a": 12.772, "b": 4.535, "c": 9.204, "beta": 122.37}, "sites": [["Ra", "4i", 0.2017, 0, 0.7803], ["Hg", "2a", 0, 0, 0], ["O", "4i", 0.1784, 0, 0.0553], ["I", "4i", 0.4241, 0, 0.6418]]}}, "notes_on_the_results": {"notes": ["Through its 3 O and 5 I, Ra shares faces with 3 Ra and 1 Hg, edges with 6 Ra and 3 Hg, and corners with 4 Ra and 4 Hg. Through its 2 O and 4 I, Hg shares faces with 2 Ra, edges with 6 Ra and 2 Hg, and corners with 8 Ra.", "The formation energy is relative to bcc Ra, solid Hg, O₂ molecules and solid I₂.", "The relaxed crystal is itself among the listed phases, one built by analogy with a form of Ba₂HgO₂I₂.", "No moments survive from a start with parallel spins.", "The band gap is indirect, from a point near k = (1, 0.11, −0.5) to Γ. The least direct gap lies at Γ. Here k is in the reciprocal axes of the conventional cell."]}, "run_times": {"relaxation_and_ground_state": ["The learned potential PET-MAD, first guess at the structure, which DFT may not use (7 atoms): 17 s on 4 vCPUs (AMD EPYC).", "r²SCAN+rVV10 single point, 3 runs (7 atoms): from 31 s (30 k-points) to 77 s (45 k-points, spin-polarised) on 4 vCPUs (Intel Xeon), summing to 2.6 min.", "r²SCAN+rVV10 relaxation (7 atoms, 45 k-points, 11 steps): 4.5 min on 4 vCPUs (Intel Xeon).", "r²SCAN+rVV10 single point with band energies, 3 runs (7 atoms, 45 k-points): from 36 s (bands at 48 k-points) to 61 s (bands at 90 k-points) on 4 vCPUs (Intel Xeon), summing to 2.2 min.", "r²SCAN+rVV10+SOC single point with band energies, 2 runs (7 atoms, 30 k-points): 49 s (bands at 11 k-points) and 2.3 min (with a search for the band edges over many further k-points) on 16 vCPUs (Intel Xeon).", "Together these used 88 vCPU-minutes."]}}